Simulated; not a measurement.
{"property": "core-level binding energies and their shifts (XPS)", "surface": "amorphous HfO₂ with 6.7 OH per nm²", "species": "SiMe3(NHSiMe3) (hexamethyldisilazane), adsorbed whole. No atom of it is within bonding distance of the surface. It donates 1 hydrogen bond and accepts 1 hydrogen bond.", "structure_from": "r²SCAN+rVV10 in our DFT code relaxed it, after a search with a learned potential. It's the lowest structure found in which the adsorbate stays whole, and its reactions, which may lead lower, weren't searched for. In that functional it lies at -1.11 eV from the clean slab and the free adsorbate.", "series": ["Core levels after adsorption of trimethylsilyl compounds, Me3SiX, on amorphous HfO₂ with 6.7 OH per nm², changing the group X", "Core levels after adsorption of SiMe3(NHSiMe3) on hydroxylated amorphous oxides, changing the oxide", "Core levels after adsorption of SiMe3(NHSiMe3) on hydroxylated HfO₂, changing its form and face"], "slab": "The slab was cut from a glass that the learned potential PET-MAD-S 1.6 quenched from the melt, and that r²SCAN+rVV10 relaxed to zero stress. Its lower part is held, and carries three split water molecules. That potential placed the water, and annealed the slab, and r²SCAN+rVV10 then chose among several forms. Here its cell has 63 O, 28 Hf, 33 H, 2 Si, 6 C and N in all, on 1.19 nm², which makes 0.84 of the added species per nm². This is one patch of 1.2 nm² of one glass, whose sites differ from each other and from other patches'.", "definition": "A binding energy is the energy that takes one electron out of that atom's core shell, with the other electrons relaxed and the nuclei held, as in the main line of an X-ray photoelectron spectrum (XPS). It counts from the clean face's vacuum level, with the substrate's own lines held where they are on the clean face, as spectra are aligned in practice. A measured spectrum counts from the sample's Fermi level, and so lies several eV lower, so it's the distances between the lines here, the substrate's included, that compare with one. A shift is this line less the other, so that a positive one is a higher binding energy. Its initial-state part is the change in the depth of the shell's Kohn–Sham level without a hole, and its final-state part is the rest, which is negative where the hole is better screened. Satellites, multiplets and vibrations are left out.", "method": "Plane-wave PAW DFT in VASP 6.6.1, in r²SCAN, HSE06 and PBEsol, all on that one structure, with a cutoff of 450 eV, real-space projectors, Gaussian smearing of 0.05 eV, the Γ point, and the Coulomb kernel cut off across the vacuum. The PAW files are O, Hf_sv_GW, H, Si_GW, C and N_GW. Each energy is the difference of two self-consistent total energies, with and without the hole (ΔSCF). The hole is spherical and has no spin, and the rest of the core is frozen. The runs have no spin. The electron leaves the slab. Our own classical correction turns the thin slab, with a hole in every cell, into a thick solid with one hole. It treats the hole as a charge in a layered dielectric (after Komsa and Pasquarello, Phys. Rev. Lett. 110, 095505, 2013), whose permittivity is the slab's own answer to a field in r²SCAN. With a hole the bands' fillings are held, with few or no empty bands, so VASP's warnings of too few bands and of their order are expected. The energy is minimised until a step gains under 3 meV, or for at most 16 steps (twice, if those still gain over 30), in PBEsol from the ground state's orbitals, and then in each other functional from the last one's. That aims at the state which grows out of the ground state, though where the hole pulls an empty level down, electrons can drift into it. Charges are Bader's, from critic2, and count the hole's own. They're only a rough guide to a shift, since a hole makes its atom's basin swell, and the border between two atoms of one element moves easily. So a species' gain of Bader electrons overstates what the hole draws from the slab, most of all where its atom is bonded to the surface. A bond here is a distance within about 0.4 Å of the sum of two covalent radii.", "scale": "The calculation gives only differences, so each functional is made to match one measured line of each element, which no shift depends on: Si 2p3/2 at 107.1 eV in SiH4 gas (our estimate from the 107.3 eV that Ozaki et al., 2016 give for Si 2p, which we take for the doublet's centre); N 1s at 405.52 eV in NH3 gas (as given by Jana and Herbert, 2023); C 1s at 290.84 eV in CH4 gas (as given by Wang and Chong, 2025); Hf 4f7/2 at 14.2 eV from the Fermi level in hafnium (as given by the X-Ray Data Booklet), with HSE06 made to match r²SCAN on HfCl4 gas instead; O 1s at 539.9 eV in H2O gas (as given by Ozaki et al., 2016). ", "known_errors": "Our lab check was on OH, water and small molecules on oxides, half of them on TiO₂. r²SCAN missed 14 measured shifts between two lines of one element in one sample by 0.30 eV on average, or 11% of their mean size (HSE06 by 0.31 eV and PBEsol by 0.29 eV), and by 1.1 at most, and had the right sign in 14 of the 14 of 0.2 eV or more. It missed 4 distances between lines of unlike elements by 0.34 eV on average, or 0.16% (HSE06 by 0.26 eV and PBEsol by 0.53 eV), and by 0.5 at most. That met our own marks. It had no case like this one, with such a species on this sort of substrate, so these values' errors may be larger. The scale of Hf is set in a metallic crystal, and carries over to other materials less well. On such scales r²SCAN's binding energies of gases were off from measurements by -0.1 to +0.1 eV for Sn, -1.2 to -0.3 eV for Ti, -1.1 to -0.3 eV for Cr, +0.3 to +0.4 eV for Fe and +0.2 to +0.9 eV for Co (at most 0.3%), and no other element was tested. A distance between such a line and another element's has that error too, and shifts between like compounds should be surer. On the molecules by which we chose the PAW files, r²SCAN's shifts differed on average from those of all-electron PySCF, whose whole core relaxes, by 0.18 eV for Si (7%; 6 molecules; 0.11 eV in the final-state part alone), 0.04 eV for N (1%; 8 molecules; 0.02 eV in the final-state part alone), 0.05 eV for C (1%; 10 molecules; 0.03 eV in the final-state part alone), 0.04 eV for Hf (2%; 3 molecules; 0.25 eV in the final-state part alone) and 0.03 eV for O (2%; 8 molecules; 0.05 eV in the final-state part alone). In tests on a few insulators and semiconductors, a line moved by 0.03 eV on average and 0.16 at most with the holes twice as far apart, at the same coverage (21 holes, in PBEsol); by 0.03 eV on average and 0.10 at most with a thicker slab (9 holes, in PBEsol); by 0.01 eV on average and 0.08 at most with a finer k-mesh (15 holes, in PBEsol); by 0.03 eV on average and 0.13 at most with a cutoff of 600 eV and exact projectors (9 holes, in r²SCAN). Between our thin slabs of one compound, the distance of the substrate's own lines from each other varies by up to about 0.4 eV (0.7 in SrTiO₃). No shift of a surface species from a free molecule was checked against measurements, and such a one also has the error of the face's vacuum level. The lines are for this coverage, and include the field of the species in the other cells. In three PBEsol tests outside metals, a quarter of the coverage moved a line by 0.14 to 0.37 eV, or 14 to 27% of the species' change to the vacuum level. A line also depends on its structure: bonds 0.02 Å shorter moved one molecule's Hf 4f by 0.22 eV.", "substrate": {"about": "Its own lines are of a hole on one atom near the clean slab's middle, which is only 6 Å under its outermost atoms, moved by their initial-state shifts to the mean of that element's atoms there.", "binding_energy_eV": {"Hf 4f7/2": {"r²SCAN": 20.53, "HSE06": 20.5, "PBEsol": 20.19}, "O 1s": {"r²SCAN": 534.35, "HSE06": 534.35, "PBEsol": 534.51}}, "standard_deviation_of_those_atoms'_levels_in_r²SCAN_eV": {"Hf": 0.2, "O": 0.3}, "electronic_permittivity_in_the_slab's_middle_in_r²SCAN": 4.4, "change_of_the_vacuum_level_from_the_clean_face's_in_r²SCAN_eV": -0.17}, "lines": [{"line": "Si 2p3/2", "atom": "Si1", "which_is": "Si in SiMe3(NHSiMe3) (which has no bond to the surface), bonded to N and 3 C", "atoms_like_it_with_itself": 2, "bond_lengths_ang": {"N": [1.75], "C": [1.87, 1.87, 1.87]}, "height_over_the_clean_face's_outermost_heavy_atom_ang": 2.1, "binding_energy_eV": {"r²SCAN": 105.47, "HSE06": 105.51, "PBEsol": 105.4}, "shifts": [{"from": "free SiMe3(NHSiMe3)'s Si bonded to N and 3 C", "eV": {"r²SCAN": -0.42, "HSE06": -0.41, "PBEsol": -0.49}, "initial-state_part_in_r²SCAN_eV": 0.38, "final-state_part_in_r²SCAN_eV": -0.8}], "in_r²SCAN": {"bader_charge_without_and_with_the_hole_e": [2.86, 2.18], "species'_gain_of_bader_electrons_with_the_hole": 0.07, "correction_for_the_hole's_images_already_included_eV": 3.26}}, {"line": "N 1s", "atom": "N2", "which_is": "N in SiMe3(NHSiMe3) (which has no bond to the surface), bonded to H and 2 Si", "atoms_like_it_with_itself": 1, "bond_lengths_ang": {"H": [1.02], "Si": [1.75, 1.75]}, "hydrogen_bonds": ["accepted from O, 1.88 Å from the H", "donated to O, 2.29 Å from the H"], "height_over_the_clean_face's_outermost_heavy_atom_ang": 0.7, "binding_energy_eV": {"r²SCAN": 402.59, "HSE06": 402.65, "PBEsol": 402.62}, "shifts": [{"from": "free SiMe3(NHSiMe3)'s N bonded to H and 2 Si", "eV": {"r²SCAN": -0.52, "HSE06": -0.47, "PBEsol": -0.57}, "initial-state_part_in_r²SCAN_eV": 0.56, "final-state_part_in_r²SCAN_eV": -1.08}], "in_r²SCAN": {"bader_charge_without_and_with_the_hole_e": [-1.97, -1.57], "species'_gain_of_bader_electrons_with_the_hole": 0.11, "correction_for_the_hole's_images_already_included_eV": 3.1}}, {"line": "C 1s", "atom": "C3", "which_is": "C in SiMe3(NHSiMe3) (which has no bond to the surface), bonded to 3 H and Si", "atoms_like_it_with_itself": 6, "bond_lengths_ang": {"H": [1.09, 1.09, 1.09], "Si": [1.87]}, "height_over_the_clean_face's_outermost_heavy_atom_ang": 0.1, "binding_energy_eV": {"r²SCAN": 288.76, "HSE06": 288.8, "PBEsol": 288.73}, "shifts": [{"from": "free SiMe3(NHSiMe3)'s C bonded to 3 H and Si", "eV": {"r²SCAN": -0.82, "HSE06": -0.8, "PBEsol": -0.91}, "initial-state_part_in_r²SCAN_eV": 0.26, "final-state_part_in_r²SCAN_eV": -1.08}], "in_r²SCAN": {"bader_charge_without_and_with_the_hole_e": [-0.69, -1.38], "species'_gain_of_bader_electrons_with_the_hole": 0.07, "range_of_the_like_atoms'_initial-state_shifts_from_this_one_eV": [-0.03, 0.08], "correction_for_the_hole's_images_already_included_eV": 3.0}}], "agreement_of_the_functionals": {"shifts_whose_sign_they_agree_on": 3, "shifts_whose_sign_they_disagree_on": 0, "their_mean_span": "0.10 eV, or 17% of the shifts' mean size"}, "structure": {"about": "In Å, with z along the outward normal. The atoms with lines are numbered, and the rest of the species and the slab's nearest atoms follow.", "cell_ang": [[11.045, 0.0, 0.0], [-0.301, 10.819, 0.0], [0.0, 0.0, 27.0]], "atoms": ["Si1 0.00 0.00 0.00", "N2 0.94 0.34 -1.44", "C3 1.95 3.08 -2.02", "Si 2.39 1.31 -1.61", "C 3.44 1.28 -0.07", "H 3.78 0.26 0.16", "H 4.32 1.91 -0.20", "H 2.91 1.65 0.81", "C 3.34 0.62 -3.06", "H 3.55 -0.45 -2.97", "H 4.32 1.12 -3.14", "H 2.81 0.81 -3.99", "H 1.48 3.62 -1.19", "H 1.26 3.10 -2.87", "H 2.84 3.65 -2.30", "C 0.94 -1.05 1.23", "C -0.46 1.64 0.77", "C -1.53 -0.93 -0.54", "H 0.30 -1.31 2.08", "H 1.82 -0.54 1.61", "H 1.27 -1.99 0.77", "H 0.41 2.26 0.97", "H -1.14 2.20 0.12", "H -0.98 1.49 1.72", "H -2.09 -1.29 0.33", "H -1.28 -1.79 -1.15", "H -2.19 -0.28 -1.12", "H 0.95 -0.46 -2.07", "H -0.44 1.13 -2.45", "H -0.34 -7.27 -1.64", "O 0.29 -1.73 -3.85", "O 2.58 0.05 -6.37", "H 6.50 2.45 -2.98", "O -0.09 -7.15 -4.76", "O -1.19 1.22 -3.08", "O 3.65 -1.97 -5.21", "H 7.60 -1.69 -3.14", "H 0.17 -2.66 -3.59", "H 0.09 -5.31 -3.05", "O -1.07 -6.87 -2.11", "O 2.31 -7.80 -5.78", "O 7.17 1.88 -3.38", "O 0.30 0.21 -5.51", "Hf 1.64 -1.53 -5.46", "O 5.51 3.37 -4.77", "Hf 1.45 -5.78 -5.21", "O 3.49 -5.65 -4.97", "O 4.70 1.48 -6.38", "O 0.66 -4.81 -3.65", "O 8.19 -1.76 -3.89", "H -0.17 -7.60 -5.68", "Hf 6.63 1.66 -5.46"]}, "run_times": ["the ground state of a slab in VASP, in PBEsol and then r²SCAN and then HSE06, with its answer to a field (133 atoms): 1,842 s on 16 vCPUs (AMD EPYC).", "a core hole of a slab in VASP, in PBEsol and then r²SCAN and then HSE06, 3 runs (133 atoms): 1,357 to 1,858 s each on 16 vCPUs (AMD EPYC, Intel Xeon)."]}